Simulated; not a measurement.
{"formula": "Mn2Ti3Nb(PO4)6", "space_group": "R3", "property": "band gap", "method": {"name": "HSE06, without phonons or spin–orbit coupling", "program": "dft", "known_error": "In our tests on 44 magnetic insulators of 3d metals, HSE06 missed the measured gap, mostly an edge of absorption, by 0.7 eV on average, and was usually too wide."}, "notes": ["Whether the gap is direct is judged in the zone of the magnetic cell, which is twice as large as the crystal's primitive cell and folds its bands.", "HSE06 can hold up moments and open a false gap in a compound that is really a metal, as many with one d electron or a mixed valence are.", "The remaining notes are on the crystal's structure and ground state.", "r²SCAN+U can choose the wrong magnetic order, or give one to a crystal that really has none."], "caution": "The crystal's structure or ground state is in some doubt; see the notes after the results.", "structure": {"cell": {"a": 8.719, "c": 20.943}, "sites": [["Mn", "3a", 0, 0, 0.0045], ["Mn", "3a", 0, 0, 0.4995], ["Ti", "3a", 0, 0, 0.1444], ["Ti", "3a", 0, 0, 0.3555], ["Ti", "3a", 0, 0, 0.6414], ["Nb", "3a", 0, 0, 0.8546], ["P", "9b", -0.0012, 0.7037, 0.7467], ["P", "9b", 0.0001, 0.2935, 0.2494], ["O", "9b", -0.0105, 0.1927, 0.1893], ["O", "9b", 0.0066, 0.8158, 0.8066], ["O", "9b", -0.0054, 0.1979, 0.3104], ["O", "9b", 0.0242, 0.8343, 0.4232], ["O", "9b", 0.0129, 0.1801, 0.9197], ["O", "9b", 0.1387, 0.6714, 0.3544], ["O", "9b", 0.164, 0.6843, 0.744], ["O", "9b", 0.1636, 0.48, 0.2432]], "relaxed_in": "r²SCAN+U (U = 1.7 eV on Mn and 1.4 eV on Ti)", "starting_structure": "a calculated one from the Materials Project"}, "values": {"band_gap_eV": 1.35, "gap_type": "direct", "least_direct_gap_eV": 1.35, "sizes_of_the_largest_moments_within_atomic_spheres_μB": {"Mn": 4.36, "Ti": 0.71}}, "ground_state": {"method": "r²SCAN+U", "program": "dft", "energy_above_hull_meV_per_atom": 17, "band_gap_eV": 0.66, "magnetic_order": "antiferromagnetic", "kind_of_order_is_decided_in_this_method": false}, "notes_on_the_results": {"notes": ["The remaining notes are on the crystal's structure and ground state.", "The magnetic order is undecided, since the lowest states are too close to rank with confidence."]}, "run_times": {"this_property": ["HSE06 single point with band energies (72 atoms, 4 k-points, bands at 3 k-points, spin-polarised): 4.5 min on 32 vCPUs (Intel Xeon)."]}}